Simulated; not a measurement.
{"step": "Ni(CH2CHCH2)2* → Ni(CH2CHCH2)* + CH2CHCH2*", "face": "δ-Ni₂Si(100)", "about": "Part of a network of reactions for the thermal atomic layer deposition of Ni2Si on itself. The slab was cut from the crystal at rev-vdW-DF2's lattice (a = 5.016, b = 3.715, c = 7.040 Å), and is 6.9 Å thick, with its lowest 44% of atoms held and Ni outermost. In rev-vdW-DF2 it had the lowest surface energy, by only 1 to 3%, of 57 endings of 9 low-index faces that aren't polar, each in its smallest cell, at chemical potentials midway between those of the film's equilibria with its two neighbouring solids. In rev-vdW-DF2's tests of this slab with Cl, CO and an adatom, a finer k-mesh than the energies' moved an energy of adsorption by up to 0.007 eV (0.5%), a wider cell (where the site was the same) by 0.009 eV (0.7%), and more held layers by 0.07 eV (5.0%), where the percentages are of those energies' mean size. The film is taken to be this form of the crystal, though it may grow in another, or be amorphous.", "method": "Plane-wave PAW DFT in our DFT code. rev-vdW-DF2 made the structures and vibrations, from starts that learned potentials proposed, and r²SCAN+rVV10, optB88-vdW and RPBE are single points on those structures. optB88-vdW is close kin to rev-vdW-DF2, so their agreement shows little, and RPBE has no dispersion, so it binds large fragments too weakly. A star marks what is adsorbed. Each fragment is alone in its cell on a clean face, where a film that grows is crowded and rough. Energies are electronic, with no zero-point energy unless they say so. The slab is Ni48Si24, with its lowest 32 atoms held, in a cell of 1.05 nm² by 22.5 Å, with a dipole correction. Its k-mesh is 2×2 shifted for structures and 3×3 for energies, which are extrapolated from a Gaussian smearing of 0.2 eV. Each energy had a search for lower electronic states. rev-vdW-DF2's also tested for a magnet, and the other methods have spin only where it found one. Wavenumbers are with the slab held still, so by the reduced mass the stretch of a bond to one of its atoms is too low, by up to about half where that atom is much the lighter. Reactants and products are each at their lowest found, and apart, from runs that aren't among those timed here. For a metal complex that any cycle doses, a whole silane, H2, O2, O3 and N2O, that is only among the forms in which it lands from the gas. Free molecules and solids were relaxed in rev-vdW-DF2 too, in cells and meshes of their own, and each method has one cutoff for them and the slab. Atoms count as bonded within 1.22 times the sum of their covalent radii plus 0.1 Å, and hollows of different stacking aren't told apart.", "search": "The learned potential PET-MAD began 32 scans, and refined the lowest, which it also tried at 24 other places. Another learned potential climbed from 32 copies of the lowest tops. A second search began from a low pose of Ni(CH2CHCH2)2* that DFT had relaxed. DFT tried 5 of the lowest paths, and a lower one may exist. Moves between sites and conformers are taken to be faster than the step. One calculator jumped between all these structures, which is the likely cause of any warning on its trajectory's energy.", "known_errors": ["Against 15 barriers of small molecules on Ru, Rh, Ir and NiAl, derived from measurements (three are those of functionals that match molecular beams, one of them RPBE), the mean absolute error was 0.41 eV (46% of the mean size) in rev-vdW-DF2, 0.50 (55%) in r²SCAN+rVV10, 0.35 (39%) in optB88-vdW and 0.16 (18%) in RPBE. On average rev-vdW-DF2 put the 7 from the gas 0.56 eV (77%) too low, the 5 splittings on the surface 0.29 eV (31%) too low and the 3 recombinations 0.28 eV (22%) too high. In rev-vdW-DF2, 29 differences between them of over 0.2 eV (0.87 on average) were 58% off, and 86% had the right sign. So rev-vdW-DF2 missed our pass mark (0.2 eV and 25%, with differences under 50% off and 85% right in sign). RPBE met it. Trends between faces are barely tested. No measured case had a halogen, a precursor or a large ligand, or was on Mo or a silicide.", "In all 26 whole reactions that were checked against tabulated enthalpies (of metal halides, carbonyls and RuO₄), all four methods put the way from the gaseous precursor to the film too far uphill, by a mean 1.6 to 1.9 eV a molecule (47% to 57% of the mean size). Their spread doesn't show this error, and how it's shared among the steps is unknown.", "A random 162 steps were searched again on PET-MAD alone, about three times as hard and from another seed. In rev-vdW-DF2 its top was over 0.1 eV lower (about 14% of a typical barrier) in 24, and that much higher in 11. Only 10 of the lower ones were converged saddles that lead to the products, and those were at most 0.5 eV lower.", "As a test of the program alone, VASP made r²SCAN+rVV10 single points on the same structures for 1099 steps of smaller fragments without spin. Its barriers differed from our DFT code's by a mean 0.004 eV (0.6% of their mean size), and by at most 0.03."], "outcome": "The top is a saddle that was converged on DFT's forces, with a negative curvature along its mode. DFT relaxations from its two sides gave the structures before and after it. Those could stop at 0.05 eV/Å, so either may be a shelf and no true minimum.", "top_above_the_reactants_eV": {"rev-vdW-DF2": 0.34, "r²SCAN+rVV10": 0.33, "optB88-vdW": 0.35, "RPBE": 0.32, "range": "0.03 eV, 9% of their mean size (0.02 eV without RPBE)"}, "top_above_the_free_molecule_eV": {"rev-vdW-DF2": -2.71, "r²SCAN+rVV10": -3.03, "optB88-vdW": -2.57, "RPBE": -1.05, "range": "1.98 eV, 85% of their mean size (0.46 eV without RPBE)", "signs": "agree"}, "reaction_energy_eV": {"rev-vdW-DF2": -0.34, "r²SCAN+rVV10": -0.39, "optB88-vdW": -0.33, "RPBE": -0.48, "range": "0.15 eV, 39% of their mean size (0.06 eV without RPBE)", "signs": "agree"}, "rates": {"about": "By transition-state theory, at kT/h over the highest in free energy of the top and the two sides, with no tunnelling, diffusion or count of equivalent paths. Where two fragments meet, a constant is per site, and is to be multiplied by both coverages. The adsorbate's atoms vibrate harmonically on a rigid slab, with imaginary modes and those under 50 cm⁻¹ raised to that, which understates the entropy of what is loosely bound.", "°C": [200, 300, 400], "forward": {"rev-vdW-DF2_zero_point_change_to_the_top_eV": -0.03, "rev-vdW-DF2_prefactor_over_the_top_at_300_°C_per_s": "8.2e+12", "log10_rate_constant_per_s": {"rev-vdW-DF2": [9.6, 10.2, 10.6], "r²SCAN+rVV10": [9.6, 10.2, 10.7], "optB88-vdW": [9.4, 10.1, 10.5], "RPBE": [9.8, 10.4, 10.8], "range": [0.4, 0.3, 0.3], "range_without_RPBE": [0.2, 0.1, 0.2]}}, "backward": {"rev-vdW-DF2_zero_point_change_to_the_top_eV": -0.04, "rev-vdW-DF2_prefactor_over_the_top_at_300_°C_per_s": "2.3e+12", "log10_rate_constant_per_s": {"rev-vdW-DF2": [5.5, 6.7, 7.6], "r²SCAN+rVV10": [5.1, 6.4, 7.3], "optB88-vdW": [5.4, 6.7, 7.5], "RPBE": [4.2, 5.7, 6.7], "range": [1.3, 1.0, 0.9], "range_without_RPBE": [0.4, 0.3, 0.3]}}, "from_the_gas": {"about": "Of an ideal gas that is trapped at every collision, and then either leaves or takes this step, on 15 sites a nm².", "collisions_per_site_and_s_at_10_Pa": [6800.0, 6200.0, 5700.0], "log10_chance_per_collision": {"rev-vdW-DF2": [0.0, 0.0, 0.0], "r²SCAN+rVV10": [0.0, 0.0, 0.0], "optB88-vdW": [0.0, 0.0, 0.0], "RPBE": [0.0, 0.0, 0.0], "range": [0.0, 0.0, 0.0], "range_without_RPBE": [0.0, 0.0, 0.0]}}}, "in_rev-vdW-DF2": {"apart": {"Ni(CH2CHCH2)2*": "Ni to 3 Ni and 2 Si; C to 1 Ni (×4); C to 2 Ni; H to 1 Ni", "Ni(CH2CHCH2)*": "Ni to 3 Ni and 2 Si; C to 1 Ni (×3)", "CH2CHCH2*": "C to 1 Ni (×3)"}, "along_the_path": {"before": {"eV_against_the_top_on_the_structures_mesh": -0.15, "parting_Ni1–C7_Å": 2.06, "bonded": "Ni to 1 Ni and 2 Si; C to 1 Ni (×4); H to 1 Ni; C to 2 Ni"}, "top": {"eV_against_the_top_on_the_structures_mesh": 0.0, "parting_Ni1–C7_Å": 2.66, "bonded": "Ni to 3 Ni and 2 Si; C to 1 Ni (×3); C to 2 Ni"}, "after": {"eV_against_the_top_on_the_structures_mesh": -0.47, "parting_Ni1–C7_Å": 4.62, "bonded": "Ni to 4 Ni and 2 Si; C to 1 Ni (×3); C to 2 Ni"}}, "at_the_top": {"bonds_to_the_slab_Å": {"Ni1–Si(s)": [2.28, 2.28], "Ni1–Ni(s)": [2.54, 2.62, 2.71], "C2–Ni(s)": [2.06], "C5–Ni(s)": [2.12], "C7–Ni(s)": [2.05], "C10–Ni(s)": [2.04, 2.26]}, "own_bonds_Å": {"C2–C5": 1.41, "C5–C7": 1.46, "C10–C13": 1.44, "Ni1–C15": 2.06, "C13–C15": 1.4}, "bader_charge_e": -0.51, "bader_charges_e": {"Ni1": 0.09, "C2": -0.14, "C5": -0.09, "C7": -0.2, "C10": -0.21, "C13": -0.06, "C15": -0.15}, "work_function_eV": {"clean": 4.95, "with_it": 4.12}, "d_band_centre_of_the_bonded_atoms_when_clean_eV": -1.54, "largest_move_of_a_slab_atom_Å": 0.54, "wavenumbers_cm-1": "128i 71 83 119 133 140 153 182 192 257 296 347 366 375 382 424 471 576 662 702 727 827 850 884 917 922 933 954 962 967 1018 1145 1179 1217 1242 1323 1348 1388 1398 1454 1481 2644 2696 2991 2995 3007 3013 3059 3078 3083 3102", "structure_Å": "Ni1 0.00 0.00 0.57; C2 1.48 3.75 1.86; H3 2.54 4.00 1.74; H4 0.86 4.54 2.30; C5 1.10 2.41 2.06; H6 0.14 2.24 2.56; C7 1.95 1.24 1.88; H8 1.74 0.41 2.55; H9 3.05 1.49 1.88; C10 -3.18 -0.86 1.68; H11 -3.57 0.05 2.15; H12 -3.87 -1.73 1.90; C13 -1.80 -1.19 1.94; H14 -1.53 -2.24 1.77; C15 -0.78 -0.37 2.44; H16 -1.07 0.61 2.85; H17 0.06 -0.87 2.93; Ni(s) -0.72 -0.65 -1.86; Ni(s) 1.04 1.14 -1.46; Si(s) 1.59 -1.08 -0.66; Si(s) -1.13 1.55 -0.66; Ni(s) -2.60 -0.23 -0.16; Ni(s) 0.58 3.10 0.12; Ni(s) 2.84 0.70 0.11; Ni(s) -4.36 -1.95 0.09"}}, "run_times": ["a search for a fragment's poses with the learned potential PET-MAD (89 atoms): 1,311 s on 16 vCPUs (AMD EPYC).", "a search for a step's saddles with the learned potential PET-MAD, 2 runs (89 atoms): 1,376 to 1,698 s each on 16 vCPUs (AMD EPYC, Intel Xeon).", "rev-vdW-DF2 search for a saddle and its ends in our DFT code, with the learned potential PET-MAD choosing the steps, 3 runs (89 atoms): 359 to 718 s each on 16 vCPUs (AMD EPYC).", "rev-vdW-DF2 relaxation of a slab in our DFT code (72 atoms): 23 s on 16 vCPUs (AMD EPYC).", "rev-vdW-DF2 single point on a slab in our DFT code, with a search for lower electronic states, 3 runs (72 to 89 atoms): 21 to 200 s each on 16 vCPUs (AMD EPYC).", "r²SCAN+rVV10 single point on a slab in our DFT code, with a search for lower electronic states, 2 runs (72 to 89 atoms): 89 to 127 s each on 16 vCPUs (AMD EPYC).", "optB88-vdW single point on a slab in our DFT code, with a search for lower electronic states, 2 runs (72 to 89 atoms): 32 to 99 s each on 16 vCPUs (AMD EPYC).", "RPBE single point on a slab in our DFT code, with a search for lower electronic states, 2 runs (72 to 89 atoms): 26 to 47 s each on 16 vCPUs (AMD EPYC, Intel Xeon).", "searches for saddles and their ends with a learned potential, and not DFT (89 atoms): 56 s on one shared H100.", "rev-vdW-DF2 force constants of an adsorbate by finite differences in our DFT code, 3 runs (89 atoms): 404 to 477 s each on 16 vCPUs (AMD EPYC)."]}